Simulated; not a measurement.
{"formula": "UNi2Ge2", "space_group": "I4/mmm", "property": "surface energy and work function", "of": {"face": "(1 0 1)", "termination": "half a plane of U, with Ni at 0.95 Å beneath it as cut"}, "method": {"name": "r²SCAN on a slab", "program": "dft", "known_error": "In our r²SCAN tests on four faces of Fe and Ni, work functions were 0.25 to 1.0 eV too low, and Fe's mean surface energy matched measurement; other magnets' are untested."}, "notes": ["The slab was started in the crystal's magnetic order, and no other was tried at the face.", "Its f electrons can settle in other orbitals than the crystal's, which isn't checked directly. In our tests that moved a metal's surface energy by about 0.1 J/m², and made an oxide's far too high.", "The surface stress is rough: in our test on one face of a metal, it went from 0.8 to 1.9 N/m with the mesh and the thickness.", "The moments are sizes, for each element's outermost atoms, however deep those lie. Each is within a sphere whose radius is about 0.4 of its atom's shortest bond, so a change in that bond at the face changes the value by that alone.", "The cut leaves half of one plane on each side, and a face that ends in a whole plane can have very different values.", "The cut breaks 18.8 U–Ge (3.18 Å), 18.8 U–Ni (3.14 Å) and 9.4 Ni–Ge (2.35 Å) bonds per nm², for the two new faces together.", "The slab is bare and stoichiometric. A learned potential (PET-OMat) chose its cut and starting positions, from which r²SCAN relaxed it. A reconstruction may have been missed, and no other thickness was tried.", "The values leave out spin–orbit coupling.", "The remaining notes are on the crystal's structure and ground state.", "A real form can lie above another if it is made at high pressure or temperature. DFT can also misrank two forms, as r²SCAN puts rutile above anatase, and hcp Co above bcc.", "A partly filled 5f shell has several states in r²SCAN, and a calculation can end in one that is up to 0.1 eV per atom above the lowest, with another gap and another ranking of the magnetic orders. In our tests, r²SCAN's volumes for metals with moments on uranium ran from 4% too small to 7% too large.", "DFT can miss strong correlation in the 5f bands of uranium, so the real states at the Fermi level may be quite different.", "r²SCAN can give a metal moments that are too large, or that the real one lacks, and can choose the wrong order."], "caution": "Some of these results are doubtful; see the notes after them.", "values": {"surface_energy_J_per_m2": 1.61, "work_function_eV": 3.3, "tensile_surface_stress_averaged_over_directions_N_per_m": 0.4, "outer_atoms_move_out_from_slab_middle_A": {"U": -0.32}, "moment_within_spheres_of_topmost_atoms_μB": {"U": 2.44}, "their_moment_within_spheres_in_the_crystal_μB": {"U": 2.36}}, "structure": {"cell": {"a": 4.13, "c": 9.462}, "sites": [["U", "2a", 0, 0, 0], ["Ni", "4d", 0, 0.5, 0.25], ["Ge", "4e", 0, 0, 0.3683]], "relaxed_in": "r²SCAN", "starting_structure": "a measured one from the Crystallography Open Database", "slab": {"atoms": 30, "thickness_A": 11.4, "surface_cell": {"a": 4.13, "b": 10.32, "gamma": 90.0}}}, "ground_state": {"method": "r²SCAN", "program": "dft", "energy_above_hull_meV_per_atom": 13, "magnetic_order": "antiferromagnetic", "kind_of_order_is_decided_in_this_method": false}, "notes_on_the_results": {"notes": ["Those differ slightly, which adds to the error of any difference between the runs, and can by itself fail a check.", "Another cut of this face gives 1.65 J/m², as the mean of its two sides.", "The remaining notes are on the crystal's structure and ground state.", "The crystal lies 13 meV per atom above another structure of this formula, one built by analogy with a form of UCo₂Ge₂, in space group P4/nmm.", "The ground state's moments on uranium are the spins alone, without the orbital moments that spin–orbit coupling brings. The real moments on uranium, and their order, may be quite different, and in many such metals they vanish.", "Its orders lie further apart than couplings of spins could put them, mostly by their fillings of the 5f orbitals, so the order is in doubt."]}, "run_times": {"this_property": ["The learned potential PET-OMat, first guess at the structure, which DFT may not use (10 atoms): 10 s on 4 vCPUs (Intel Xeon).", "The learned potential PET-OMat, screening and relaxations of candidate slabs, 3 runs (at most 96 atoms): from 58 s (1 face) to 5.3 min (12 faces) on 16 vCPUs (AMD EPYC), summing to 7.7 min.", "r²SCAN relaxation in a fixed cell (50 atoms, 27 k-points, spin-polarised, cell with vacuum, 8 steps): 16 s on one H100 GPU.", "r²SCAN relaxation in a fixed cell, 2 runs (30 atoms, 36 k-points, spin-polarised, cell with vacuum): 6.1 min (5 steps) and 7.3 min (7 steps) on 16 vCPUs (AMD EPYC).", "r²SCAN single point, 7 runs (spin-polarised): from 22 s (10 atoms, 1,372 k-points) to 4.7 min (30 atoms, 84 k-points, cell with vacuum) on 16 vCPUs (AMD EPYC), summing to 17 min.", "r²SCAN single point (10 atoms, 1,456 k-points, spin-polarised): 2.9 min on 4 vCPUs (AMD EPYC 9R45).", "r²SCAN relaxation in a fixed cell, 2 runs (spin-polarised, cell with vacuum, 5 steps): 5.2 min (20 atoms, 81 k-points) and 21 min (40 atoms, 45 k-points) on 16 vCPUs (AMD EPYC).", "r²SCAN single point (20 atoms, 196 k-points, spin-polarised, cell with vacuum): 3.7 min on 16 vCPUs (AMD EPYC).", "Together these used 18 vCPU-hours and 16 s of an H100.", "These runs were for 5 cuts of its faces together."]}}